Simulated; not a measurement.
{"formula": "Ta3N5", "space_group": "Cmcm", "property": "a dopant's or impurity's charge states, levels and formation energy", "of": {"defect": "Mo on Ta's site", "site": ["Ta", "8f", 0, 0.1334, 0.56]}, "series": ["Guests on Ta's site in Ta3N5 (Cmcm)", "Mo on Ta's site in different crystals"], "results": {"r²SCAN": {"method": {"name": "r²SCAN supercell at one k-point, searched from several starting structures in PBEsol, corrected for its size, and set against HSE06's band edges, with the energies of the states that are stable or nearly so from a larger supercell of 160 atoms", "program": "VASP 6.6.1 for the supercells and the alignment of the band edges, and our DFT code for the host's permittivities, gap in HSE06 and competing phases, with our own scripts for the search, the relaxations and the size correction", "known_error": "As it's run here, against 33 measured levels of 4d and 5d metals on a site (21 in Si or Ge), this method was 0.18 eV off on average, or 14% of the gap (35% at worst), and mostly too high, where guessing mid-gap is 26% off. Any that it didn't find in the gap (5) count as at its edge. That passed our mark. The tests of the method as it's run here weren't blind: the calculation, and our rules for which values count, were refined after results on those cases had been seen, though nothing was fitted to them. Formation energies were checked only for 8 interstitial 3d metals in Si, and were 0.43 eV (16%) from measured ones on average, and mostly too low.", "formation_energies": "They are VASP's, all raised by 0.10 eV, which is our DFT code's difference from it on single points at a charge of +1, each with its own elements. That is because VASP's PAW files here are lighter."}, "values": {"host_band_gap_in_HSE06_eV": 2.27, "stable_charges": [1, 0, -1], "transition_levels": [{"charges": "+1/0", "above_valence_band_eV": 1.77, "below_conduction_band_eV": 0.5}, {"charges": "0/-1", "above_valence_band_eV": 1.99, "below_conduction_band_eV": 0.28}], "formation_energy_with_fermi_level_at_valence_band_top_eV": {"+1": -0.29, "0": 1.48, "-1": 3.47, "-2": 5.84, "-3": 8.15}, "formation_energy_with_fermi_level_in_mid_gap_eV": 0.84, "growth_for_these_energies": {"chemical_potentials_from_elements_at_0_K_eV": {"Mo": -0.08, "Ta": -1.68}, "in_equilibrium_with": ["solid Mo₅N₆ (structure by analogy)", "solid TaN from the Materials Project"]}, "unpaired_electrons": {"+1": 0, "0": 1, "-1": 2}}, "bader_charges": {"method": "Bader's partition of r²SCAN's density in our DFT code, on VASP's structures and spins, in units of e. They are usually much smaller than formal charges.", "by_the_cell's_charge": {"+1": {"guest": 2.4, "atom_that_it_replaces": 2.69, "nearest_neighbours": [{"element": "N", "count": 4, "mean_charge": -1.46, "in_the_perfect_crystal": -1.61}]}, "0": {"guest": 2.24, "atom_that_it_replaces": 2.69, "nearest_neighbours": [{"element": "N", "count": 4, "mean_charge": -1.51, "in_the_perfect_crystal": -1.61}]}, "−1": {"guest": 2.04, "atom_that_it_replaces": 2.69, "nearest_neighbours": [{"element": "N", "count": 6, "mean_charge": -1.57, "in_the_perfect_crystal": -1.63}]}}}, "second_code": {"method": "Our DFT code repeated the stable states in r²SCAN as single points on VASP's structures and spins, with its own PAW files and its own energies of the elements. It then searched each for a lower electronic state, with the spin free and the atoms held. The structures, the band edges, any change in a larger supercell and any hydrogen-like estimate are taken from the first calculation, so those aren't checked.", "levels_above_valence_band": {"(+1/0)": {"VASP_eV": 1.77, "dft_eV": 1.75, "difference_as_percent_of_the_gap": -1.0}, "(0/−1)": {"VASP_eV": 1.99, "dft_eV": 1.97, "difference_as_percent_of_the_gap": -0.9}}, "formation_energy_from_the_elements_in_mid_gap": {"VASP_eV": 2.35, "dft_eV": 2.44, "difference_as_percent": 4.0}, "search_by_charge": {"+1": "It found no state more than 0.05 eV lower.", "0": "It found no state more than 0.05 eV lower.", "−1": "It found no state more than 0.05 eV lower."}}, "g0w0": {"method": "Our DFT code ran G₀W₀ from r²SCAN, without spin–orbit coupling, on the host's own cell, with a k-mesh of 4×4×2, and on the defect's closed shells, with the supercell's 80 sites and one k-point. A closed shell's quasiparticle gives the level with the atoms held, and our own code corrects that for the cell's size, taking its charge as a point. VASP's energy of the relaxation that follows is added where an electron leaves, and subtracted where one arrives. A level that takes several electrons at once is the mean of its steps. These levels weren't converged in the cell's size or checked against measurements, and a d or f level can depend strongly on the functional from which G₀W₀ starts.", "host's_gap_eV": 2.08, "levels": {"(+1/0)": {"r²SCAN's_level_as_percent_of_HSE06's_gap": 78, "G₀W₀'s_level_above_its_valence_band_eV": 1.64, "as_percent_of_its_gap": 79, "steps": [{"from_charge": 1, "to_charge": 0, "G₀W₀'s_level_with_the_atoms_held_eV": 2.06, "r²SCAN's_relaxation_energy_eV": 0.39, "change_in_a_larger_supercell_eV": -0.03}]}}}}, "HSE06": {"method": {"name": "HSE06 supercell at one k-point, with the atoms relaxed from where r²SCAN left them after a search in PBEsol, and corrected for its size, with r²SCAN's changes of energy in a larger supercell of 160 atoms", "program": "Our DFT code, after the semilocal runs in VASP 6.6.1, with our own scripts for the search, the relaxations and the size correction", "known_error": "As it's run here, against 33 measured levels of 4d and 5d metals on a site (21 in Si or Ge), this method was 0.12 eV off on average, or 10% of the gap (32% at worst), and mostly too high, where guessing mid-gap is 26% off. Any that it didn't find in the gap (6) count as at its edge. That passed our mark. The tests of the method as it's run here weren't blind: the calculation, and our rules for which values count, were refined after results on those cases had been seen, though nothing was fitted to them."}, "values": {"host_band_gap_eV": 2.27, "stable_charges": [1, 0, -1], "transition_levels": [{"charges": "+1/0", "above_valence_band_eV": 1.67, "below_conduction_band_eV": 0.6}, {"charges": "0/-1", "above_valence_band_eV": 1.95, "below_conduction_band_eV": 0.32}], "capture_of_a_carrier": {"charge_before": 0, "captures": "hole", "zero_phonon_line_eV": 1.67, "relaxation_energy_eV": 0.63, "mean_phonon_energy_meV": 69, "huang_rhys_factor": 9.1, "classical_barrier_to_nonradiative_capture_eV": 0.42, "emission_peak_if_radiative_eV": 1.04, "emission_width_at_300_K_eV": 0.53}}}, "DD-RSH-CAM": {"method": {"name": "DD-RSH-CAM supercell at one k-point, with the atoms relaxed from where r²SCAN left them after a search in PBEsol, and corrected for its size, with r²SCAN's changes of energy in a larger supercell of 160 atoms", "program": "Our DFT code, after the semilocal runs in VASP 6.6.1, with our own scripts for the search, the relaxations and the size correction", "known_error": "As it's run here, against 31 measured levels of 4d and 5d metals on a site (21 in Si or Ge), this method was 0.17 eV off on average, or 13% of the gap (32% at worst), and mostly too high, where guessing mid-gap is 25% off. Any that it didn't find in the gap (6) count as at its edge. That passed our mark. It gave no value for 2 more. The tests of the method as it's run here weren't blind: the calculation, and our rules for which values count, were refined after results on those cases had been seen, though nothing was fitted to them."}, "values": {"host_band_gap_eV": 2.31, "stable_charges": [1, 0, -1], "transition_levels": [{"charges": "+1/0", "above_valence_band_eV": 1.67, "below_conduction_band_eV": 0.64}, {"charges": "0/-1", "above_valence_band_eV": 1.93, "below_conduction_band_eV": 0.38}], "capture_of_a_carrier": {"charge_before": 0, "captures": "hole", "zero_phonon_line_eV": 1.67, "relaxation_energy_eV": 0.63, "mean_phonon_energy_meV": 68, "huang_rhys_factor": 9.4, "classical_barrier_to_nonradiative_capture_eV": 0.42, "emission_peak_if_radiative_eV": 1.03, "emission_width_at_300_K_eV": 0.53}}}}, "formation_energy_from_the_elements_in_mid_gap": {"about": "The guest comes from its element at 0 K, and any atom that it replaces returns to its own, so no compound limits their chemical potentials. The Fermi level is in the middle of HSE06's gap, and each method has its own lowest charge there. The elements have r²SCAN's structures and magnetic orders in each method, but for weak moments and moves worth under 0.05 eV, and any change that r²SCAN found in a larger supercell is added in each. Unless it's noted otherwise, the r²SCAN and rev-vdW-DF2 values are VASP's, shifted by our DFT code's difference from it on single points in r²SCAN. The HSE06 value comes from the same code and supercells as its levels, with no dispersion forces. The rev-vdW-DF2 value comes from single points in VASP on r²SCAN's structures and spins, at each charge within 0.5 eV of the lowest in r²SCAN. HSE06's and rev-vdW-DF2's formation energies haven't been checked against measurements. HSE06's value rests on elemental Mo and Ta, and a hybrid is poorly suited to a metal with partly filled d bands.", "r²SCAN": {"program": "VASP, shifted towards our DFT code", "charge": 1, "energy_eV": 2.44}, "HSE06": {"program": "our DFT code", "charge": 1, "energy_eV": 2.6, "by_charge_with_fermi_level_at_valence_band_top_eV": {"+1": 1.47, "0": 3.14, "−1": 5.09}}, "rev-vdW-DF2": {"program": "VASP, shifted towards our DFT code", "charge": 1, "energy_eV": 2.27}, "agreement": {"on_the_sign": "they agree", "spread_eV": 0.33, "spread_as_percent_of_the_mean_size": 14}}, "explaining_quantities": {"about": "These are for the first supercell, and the charges that came out stable, except those whose energy is only an estimate. Each functional relaxes from the last one's structure, and stops once it's predicted to gain under 8 meV more (16 in r²SCAN, after its first step), so distances may be a few hundredths of an Å off its own minimum, or still the last one's. One k-point can split bonds that should be equal, by as much as 6% for a soft centre in a narrow gap, and so a splitting of that size doesn't show a real distortion. A guest's move off its site may be false too. Orbitals are Kohn–Sham ones at the supercell's one k-point, which misses the band edges, and count from that functional's own valence-band top with no correction for the cell's charge, so they aren't transition levels. The nearest atoms needn't all be bonded.", "host_band_edges_on_r²SCAN's_structure_with_the_mean_potentials_aligned": {"r²SCAN": {"valence_band_top_eV": 0.0, "conduction_band_bottom_eV": 1.58}, "HSE06": {"valence_band_top_eV": -0.42, "conduction_band_bottom_eV": 1.85}}, "host_static_permittivity_in_r²SCAN_principal_values": [33.6, 38.1, 57.0], "r²SCAN": {"moments_and_shares": "within VASP's atomic spheres", "nearest_atoms_of_the_replaced_atom_Å": {"N": [1.95, 2.03, 2.04, 2.04, 2.23, 2.26]}, "by_charge": {"+1": {"no_atom_moved_in_this_functional": true, "nearest_atoms_Å": {"N": [1.79, 1.9, 1.98, 2.0, 2.35, 2.38]}, "guest_off_its_site_Å": 0.12, "largest_move_of_a_host_atom_Å": 0.1, "the_cell's_moment_μB": 0, "highest_filled_orbital": {"eV": -0.24, "percent_on_the_guest": 1}, "lowest_empty_orbital": {"eV": 1.64, "percent_on_the_guest": 46}}, "0": {"nearest_atoms_Å": {"N": [1.81, 2.03, 2.03, 2.04, 2.24, 2.4]}, "guest_off_its_site_Å": 0.1, "largest_move_of_a_host_atom_Å": 0.06, "the_cell's_moment_μB": 1, "moment_on_the_guest_μB": 0.7, "highest_filled_orbital": {"eV": 1.16, "percent_on_the_guest": 56}, "lowest_empty_orbital": {"eV": 1.83, "percent_on_the_guest": 49}}, "-1": {"nearest_atoms_Å": {"N": [1.98, 2.0, 2.01, 2.04, 2.3, 2.39]}, "guest_off_its_site_Å": 0.09, "largest_move_of_a_host_atom_Å": 0.08, "the_cell's_moment_μB": 2, "moment_on_the_guest_μB": 1.32, "highest_filled_orbital": {"eV": 1.24, "percent_on_the_guest": 55}, "lowest_empty_orbital": {"eV": 1.97, "percent_on_the_guest": 30}}}}, "HSE06": {"moments_and_shares": "Hirshfeld's and Voronoi's, in our DFT code", "nearest_atoms_of_the_replaced_atom_Å": {"N": [1.95, 2.03, 2.04, 2.04, 2.23, 2.25]}, "by_charge": {"+1": {"nearest_atoms_Å": {"N": [1.78, 1.88, 1.98, 2.0, 2.36, 2.37]}, "guest_off_its_site_Å": 0.13, "largest_move_of_a_host_atom_Å": 0.12, "the_cell's_moment_μB": 0, "highest_filled_orbital": {"eV": -0.25, "percent_on_the_guest": 0}, "lowest_empty_orbital": {"eV": 2.41, "percent_on_the_guest": 32}}, "0": {"nearest_atoms_Å": {"N": [1.78, 2.04, 2.05, 2.06, 2.21, 2.39]}, "guest_off_its_site_Å": 0.11, "largest_move_of_a_host_atom_Å": 0.08, "the_cell's_moment_μB": 1, "moment_on_the_guest_μB": 0.74, "highest_filled_orbital": {"eV": 0.92, "percent_on_the_guest": 46}, "lowest_empty_orbital": {"eV": 2.7, "percent_on_the_guest": 32}}, "-1": {"nearest_atoms_Å": {"N": [2.0, 2.01, 2.02, 2.04, 2.29, 2.38]}, "guest_off_its_site_Å": 0.07, "largest_move_of_a_host_atom_Å": 0.08, "the_cell's_moment_μB": 2, "moment_on_the_guest_μB": 1.39, "highest_filled_orbital": {"eV": 1.13, "percent_on_the_guest": 45}, "lowest_empty_orbital": {"eV": 2.74, "percent_on_the_guest": 17}}}}, "DD-RSH-CAM": {"moments_and_shares": "Hirshfeld's and Voronoi's, in our DFT code", "nearest_atoms_of_the_replaced_atom_Å": {"N": [1.95, 2.03, 2.04, 2.04, 2.23, 2.25]}, "by_charge": {"+1": {"nearest_atoms_Å": {"N": [1.78, 1.88, 1.98, 2.0, 2.37, 2.37]}, "guest_off_its_site_Å": 0.13, "largest_move_of_a_host_atom_Å": 0.12, "the_cell's_moment_μB": 0, "highest_filled_orbital": {"eV": -0.25, "percent_on_the_guest": 0}, "lowest_empty_orbital": {"eV": 2.48, "percent_on_the_guest": 30}}, "0": {"nearest_atoms_Å": {"N": [1.78, 2.04, 2.05, 2.06, 2.21, 2.4]}, "guest_off_its_site_Å": 0.11, "largest_move_of_a_host_atom_Å": 0.08, "the_cell's_moment_μB": 1, "moment_on_the_guest_μB": 0.75, "highest_filled_orbital": {"eV": 0.83, "percent_on_the_guest": 44}, "lowest_empty_orbital": {"eV": 2.76, "percent_on_the_guest": 30}}, "-1": {"nearest_atoms_Å": {"N": [1.99, 2.01, 2.02, 2.04, 2.29, 2.38]}, "guest_off_its_site_Å": 0.07, "largest_move_of_a_host_atom_Å": 0.09, "the_cell's_moment_μB": 2, "moment_on_the_guest_μB": 1.42, "highest_filled_orbital": {"eV": 1.02, "percent_on_the_guest": 43}, "lowest_empty_orbital": {"eV": 2.79, "percent_on_the_guest": 16}}}}}, "structure": {"host": {"relaxed_in": "r²SCAN", "relaxed_by": "our DFT code", "cell": {"a": 3.872, "b": 10.262, "c": 10.298}, "sites": [["Ta", "4c", 0, 0.1966, 0.25], ["Ta", "8f", 0, 0.1334, 0.56], ["N", "4c", 0, 0.763, 0.25], ["N", "8f", 0, 0.047, 0.1187], ["N", "8f", 0, 0.3079, 0.0741]], "starting_structure": "a measured one from the Crystallography Open Database"}, "defect_in_r²SCAN": {"supercell_vectors_Å": [[0.0, -10.262, 0.0], [0.0, 0.0, 10.298], [-9.681, -5.131, 0.0]], "the_16_nearest_atoms_from_the_guest_by_charge_Å": {"+1": [["N", 0.0, -1.65, 0.7], ["N", 0.01, -0.74, -1.75], ["N", -1.86, 0.68, 0.18], ["N", 1.87, 0.68, 0.19], ["N", 0.01, 1.19, 2.03], ["N", 0.0, 1.93, -1.38], ["Ta", 0.0, -2.68, -1.24], ["Ta", -0.01, 0.82, -3.19], ["Ta", -1.89, 1.87, 2.0], ["Ta", 1.93, 1.86, 2.0], ["Ta", -1.91, 2.52, -1.19], ["Ta", 1.91, 2.52, -1.19], ["N", 0.01, -1.73, 3.35], ["Ta", -3.85, 0.11, 0.06], ["Ta", 3.85, 0.11, 0.05], ["Ta", 0.02, -3.3, 2.07]], "0": [["N", 0.01, -1.71, 0.59], ["N", 0.0, -0.78, -1.87], ["N", -1.91, 0.69, 0.09], ["N", 1.92, 0.69, 0.09], ["N", 0.01, 1.15, 1.92], ["N", 0.01, 1.91, -1.46], ["Ta", 0.02, -2.65, -1.33], ["Ta", -1.9, 1.83, 1.9], ["Ta", 1.94, 1.83, 1.9], ["Ta", -0.01, 0.75, -3.23], ["Ta", -1.91, 2.48, -1.28], ["Ta", 1.93, 2.48, -1.28], ["N", 0.01, -1.76, 3.26], ["Ta", -3.84, 0.1, -0.04], ["Ta", 3.85, 0.1, -0.04], ["Ta", 0.02, -3.33, 1.96]], "-1": [["N", 0.03, -1.85, 0.71], ["N", 0.01, -0.87, -1.8], ["N", -1.9, 0.62, 0.23], ["N", 1.93, 0.63, 0.23], ["N", 0.01, 1.87, -1.34], ["N", 0.01, 1.13, 2.1], ["Ta", 0.02, -2.69, -1.11], ["Ta", 0.0, 0.69, -3.12], ["Ta", -1.92, 2.41, -1.15], ["Ta", -1.89, 1.76, 2.04], ["Ta", 1.94, 2.41, -1.15], ["Ta", 1.93, 1.76, 2.03], ["Ta", -3.84, 0.03, 0.09], ["Ta", 3.85, 0.03, 0.1], ["N", 0.01, -1.83, 3.4], ["N", -1.93, 3.3, 0.69]]}}}, "notes": {"on all the methods": ["Charges from +1 to −3 were calculated, in a supercell of 80 atoms whose images lie 10.3 Å apart. There, at one mean-value k-point, away from Γ, VASP relaxed 89 defect structures with PBEsol, and then, with r²SCAN, the best at each charge that the defect held. A relaxation stops, often at its first step in the second functional, once it is predicted to gain under 4 meV more in the first or 8 meV in the second (16 after its first step), and that gain is counted. One that runs out of steps may have up to 50 meV left. The size correction (after Kumagai and Oba) uses a static permittivity of 34 to 57 by axis. Of the structures in PBEsol, 20 began from random distortions on the reported site, at charges of +1, 0, −1, −2 and −3. Where PBEsol left other forms near the best there, the lowest few were relaxed in r²SCAN too. Last, two in PBEsol began from the best structure of a nearby charge. That stage found no clearly lower state that is counted. Each of two sites of Ta had its own search through the charges. The numbers here are for the site Ta2, on which the defect costs least in r²SCAN, to within 0.05 eV, at a charge of 0.", "The levels on the other site are only for information, and are from r²SCAN's energies in the first supercell, counted from HSE06's valence-band top. On Ta1 it costs 0.46 eV more in mid-gap, and has (+1/0) at 1.58 eV; (0/−1) at 1.81 eV; (−1/−2) at 2.23 eV.", "Only the nearest neighbours are listed, so longer bonds may be left out.", "An element's sites are numbered in the order in which the structure lists them.", "Every value leaves out spin–orbit coupling, which in r²SCAN hardly changes the host's gap.", "The host was relaxed with its symmetry kept. On a coarser k-mesh that both codes took, VASP's gap with the supercell's PAW files differs from our DFT code's in HSE06 by −0.074 eV (−3.2%), and in DD-RSH-CAM by −0.147 eV (−6.4%). The conduction-band bottom is set by our DFT code's gap, so depths below it from VASP's cells would change by as much against VASP's own.", "DD-RSH-CAM's share of exact exchange comes from the electronic permittivity in r²SCAN, and wasn't made self-consistent. Fitted to the screening in the random-phase approximation on r²SCAN's bands, its inverse range is 1.43 Å⁻¹.", "The search can still miss a lower structure. In 91 settled defects of a random sample, twelve further random starting structures at each charge that they held lowered the least energy at some Fermi level by over 0.1 eV in 11, in r²SCAN's first supercell. The median of those falls was 0.4 eV (17% of the gap), and the largest 1.9 eV. Counting unstable charges too, 27 of 424 states fell by over 0.1 eV. This record's values include no such further random structures.", "To scale any error here, 0.1 eV is 4.4% of this crystal's gap in HSE06. The tests and other runs of ours that the methods' notes cite mostly used earlier builds of the programs."], "on r²SCAN": ["Aligned by the mean electrostatic potential, HSE06's valence-band top lies 0.42 eV below r²SCAN's, and its conduction-band bottom 0.26 eV above r²SCAN's, whose gap is 1.58 eV with the supercell's settings. Unless it is said below, a deep level stays put while those edges move, so its depth changes by that edge's shift.", "With r²SCAN, VASP also relaxed the states that are stable or nearly so in a larger supercell, of 160 atoms whose images lie 12.9 Å apart, and corrected them likewise. That changed their energies by +0.01 eV at +1, −0.02 eV at 0, −0.01 eV at 0 with the electron trapped, +0.01 eV at −1, +0.04 eV at −2 and +0.03 eV at −3. The results include those changes, while the structures and the relaxation that follows a capture are the first cell's. Any other charge takes the change of the nearest one that was repeated without a trapped carrier. Counting from the valence-band top, the first cell alone gave (+1/0) at 1.80 eV; (0/−1) at 1.96 eV.", "At a charge of +1, it has 6 N at 1.79 to 2.38 Å, where Ta had 6 N at 1.95 to 2.26 Å. At a charge of 0, with one unpaired electron and 70% of the atoms' spin on one Mo, it has 6 N at 1.81 to 2.40 Å, where Ta had 6 N at 1.95 to 2.26 Å. At a charge of −1, with two unpaired electrons and 72% of the atoms' spin on one Mo, it has 6 N at 1.98 to 2.39 Å, where Ta had 6 N at 1.95 to 2.26 Å.", "By these energies the crystal can't form from N₂ at 1000 K and 1 bar (−1.03 eV for N), so the growth that needs the least of that gas is taken, whether or not it is the best.", "Of that relaxation, 0.16 eV is the correction for the cell's size, mostly for the ions' polarisation beyond it. The motion and its forces are only those within the cell. By the forces that set off that motion, the phonons' mean energy is 72 meV, and so the Huang–Rhys factor is 6.4. That makes the band 0.43 eV wide at half its height in the cold, and 0.46 eV at 300 K. The two states' parabolas cross 0.92 eV up, which is the classical barrier to capture without light. Any error in HSE06's gap passes into these energies. Stiff modes rule the phonons' mean energy, so the Huang–Rhys factor is a lower bound. This isn't the light of a transition within Mo's own d or f shells, which wasn't calculated. In our tests of an earlier version of this method in GaN, emission peaks were 0.15 to 0.9 eV too low, or 4 to 26% of its gap.", "Where Mo has a partly filled d or f shell, its levels are less sure, since r²SCAN misplaces such a shell.", "With the Fermi level less than 0.29 eV above the valence-band top its energy is below zero, so it would form until it had pushed the Fermi level back.", "The charge 0 is stable by only 0.11 eV, which is within this method's error, so it may not be stable at all.", "The chemical potentials rest on energies at 0 K in r²SCAN, by our DFT code, of the elements, the host and any competing phases, each relaxed within its symmetry and searched for lower magnetic states in small cells. Those phases were picked from lists of known and predicted crystals by earlier calculations and learned potentials' estimates, so one may have been missed. Unmeasured cells that seem to be only the host with a little of the guest weren't counted.", "The potentials depend on a compound of which our lists have no measured structure. If it isn't really so stable, the defect would usually cost less."], "on HSE06": ["Our DFT code then relaxed the perfect cell and eight of the defect's structures in HSE06, on the same lattice. The perfect cell's atoms moved by up to 0.01 Å, which gained 0.03 eV, and the defect's structures were given the same moves beforehand. The valence-band top and the gap of 2.27 eV are HSE06's by our DFT code for the crystal's own cell, whose atoms were relaxed likewise, but on a k-mesh and with its symmetry kept. That hardly changed the gap.", "At each structure's end our DFT code searched for a lower electronic state, with the net spin free. The atoms were held in that search, so it can miss a state that is lower only once they have moved. For the states that count it found none more than 0.03 eV lower.", "With r²SCAN, VASP also relaxed the states that are stable or nearly so in a larger supercell, of 160 atoms whose images lie 12.9 Å apart, and corrected them likewise. That changed their energies by +0.01 eV at +1, −0.02 eV at 0, +0.01 eV at −1, +0.04 eV at −2 and +0.03 eV at −3. HSE06 wasn't run in that cell, and its energies at those charges are given the same changes. Any other charge takes the change of the nearest one that was repeated without a trapped carrier. Where its own electron is spread and not trapped, that state takes the change of the one without it.", "As the Fermi level rises through the gap, the defect's charge goes from +1 to 0, then −1. (+1/0) lies 1.67 eV above the valence-band top and 0.60 eV below the conduction-band bottom. (0/−1) lies 1.95 eV above the valence-band top and 0.32 eV below the conduction-band bottom.", "At a charge of +1, it has 6 N at 1.78 to 2.37 Å, where Ta had 6 N at 1.95 to 2.25 Å. At a charge of 0, with one unpaired electron and 69% of the atoms' spin on one Mo, it has 6 N at 1.78 to 2.39 Å, where Ta had 6 N at 1.95 to 2.25 Å. At a charge of −1, with two unpaired electrons and 69% of the atoms' spin on one Mo, it has 6 N at 2.00 to 2.38 Å, where Ta had 6 N at 1.95 to 2.25 Å.", "The defect's own relaxation in HSE06 gained 0.02 eV at +1, 0.03 eV at 0, 0.02 eV at −1, 0.11 eV at −2 and 0.17 eV at −3.", "At a charge of 0 the defect can capture a hole from the valence-band top, which frees 1.67 eV. The atoms then move, by 2.3 amu^½ Å in mass-weighted distance, and give 0.63 eV to phonons, so the emission peaks at 1.04 eV. Of that relaxation, 0.18 eV is the correction for the cell's size, mostly for the ions' polarisation beyond it. The motion and its forces are only those within the cell. By the forces that set off that motion, the phonons' mean energy is 69 meV, and so the Huang–Rhys factor is 9.1. That makes the band 0.49 eV wide at half its height in the cold, and 0.53 eV at 300 K. The two states' parabolas cross 0.42 eV up, which is the classical barrier to capture without light. Any error in HSE06's gap passes into these energies. Stiff modes rule the phonons' mean energy, so the Huang–Rhys factor is a lower bound. This isn't the light of a transition within Mo's own d or f shells, which wasn't calculated. This hybrid's light, as it's calculated here, wasn't checked against measurement.", "Where Mo has a partly filled d or f shell, its levels are less sure, since its starting structures and spins come from semilocal functionals, and a hybrid too can misplace such a shell."], "on DD-RSH-CAM": ["Our DFT code then relaxed the perfect cell and eight of the defect's structures in DD-RSH-CAM, on the same lattice. The perfect cell's atoms moved by up to 0.01 Å, which gained 0.04 eV, and the defect's structures were given the same moves beforehand. The valence-band top and the gap of 2.31 eV are DD-RSH-CAM's by our DFT code for the crystal's own cell, whose atoms were relaxed likewise, but on a k-mesh and with its symmetry kept. That widened the gap by 0.01 eV. DD-RSH-CAM's share of exact exchange falls from 100% at short range to 11% at long range, which is the inverse of the crystal's electronic permittivity, and is half way between at 0.3 Å. Where a band edge is made of d levels whose shell isn't full, DD-RSH-CAM's gap can be far too wide: by 1 to 3 eV in the monoxides from MnO to NiO (Liu et al., 2020, J. Phys.: Condens. Matter 32, 015502). In our tests it is 0.7 eV too wide in TiO₂, whose shell is empty, and in LiCoO₂, whose cobalt has no moment, it is 6.5 eV where HSE06 gives 4.2.", "At each structure's end our DFT code searched for a lower electronic state, with the net spin free. The atoms were held in that search, so it can miss a state that is lower only once they have moved. For the states that count it found none more than 0.03 eV lower.", "With r²SCAN, VASP also relaxed the states that are stable or nearly so in a larger supercell, of 160 atoms whose images lie 12.9 Å apart, and corrected them likewise. That changed their energies by +0.01 eV at +1, −0.02 eV at 0, +0.01 eV at −1, +0.04 eV at −2 and +0.03 eV at −3. DD-RSH-CAM wasn't run in that cell, and its energies at those charges are given the same changes. Any other charge takes the change of the nearest one that was repeated without a trapped carrier. Where its own electron is spread and not trapped, that state takes the change of the one without it.", "As the Fermi level rises through the gap, the defect's charge goes from +1 to 0, then −1. (+1/0) lies 1.67 eV above the valence-band top and 0.64 eV below the conduction-band bottom. (0/−1) lies 1.93 eV above the valence-band top and 0.38 eV below the conduction-band bottom.", "That puts (+1/0) 0.50 eV and (0/−1) 0.28 eV below HSE06's conduction-band bottom.", "At a charge of +1, it has 6 N at 1.78 to 2.37 Å, where Ta had 6 N at 1.94 to 2.25 Å. At a charge of 0, with one unpaired electron and 69% of the atoms' spin on one Mo, it has 6 N at 1.78 to 2.40 Å, where Ta had 6 N at 1.94 to 2.25 Å. At a charge of −1, with two unpaired electrons and 71% of the atoms' spin on one Mo, it has 6 N at 1.99 to 2.38 Å, where Ta had 6 N at 1.94 to 2.25 Å.", "The defect's own relaxation in DD-RSH-CAM gained 0.02 eV at +1, 0.03 eV at 0, 0.02 eV at −1, 0.11 eV at −2 and 0.14 eV at −3.", "At a charge of 0 the defect can capture a hole from the valence-band top, which frees 1.67 eV. The atoms then move, by 2.4 amu^½ Å in mass-weighted distance, and give 0.63 eV to phonons, so the emission peaks at 1.03 eV. Of that relaxation, 0.17 eV is the correction for the cell's size, mostly for the ions' polarisation beyond it. The motion and its forces are only those within the cell. By the forces that set off that motion, the phonons' mean energy is 68 meV, and so the Huang–Rhys factor is 9.4. That makes the band 0.49 eV wide at half its height in the cold, and 0.53 eV at 300 K. The two states' parabolas cross 0.42 eV up, which is the classical barrier to capture without light. Any error in DD-RSH-CAM's gap passes into these energies. Stiff modes rule the phonons' mean energy, so the Huang–Rhys factor is a lower bound. This isn't the light of a transition within Mo's own d or f shells, which wasn't calculated. This hybrid's light, as it's calculated here, wasn't checked against measurement.", "Where Mo has a partly filled d or f shell, its levels are less sure, since its starting structures and spins come from semilocal functionals, and a hybrid too can misplace such a shell."]}, "run_times": ["HSE06 single point, with a search for lower states, in our DFT code, 2 runs (80 atoms): 529 to 618 s each on 8 vCPUs (AMD EPYC, Intel Xeon).", "HSE06 relaxation, with a search for lower states, in our DFT code, 9 runs (80 atoms): 414 to 4,238 s each on 8 vCPUs (AMD EPYC, Intel Xeon).", "HSE06 band edges of the host in our DFT code (16 atoms): 33 s on 16 vCPUs (AMD EPYC).", "HSE06 relaxation of the host's own cell in our DFT code (16 atoms): 104 s on 8 vCPUs (AMD EPYC).", "HSE06 band edges of the host in our DFT code (16 atoms): 78 s on 8 vCPUs (AMD EPYC).", "DD-RSH-CAM single point, with a search for lower states, in our DFT code, 2 runs (80 atoms): 319 to 937 s each on 8 vCPUs (AMD EPYC).", "DD-RSH-CAM relaxation, with a search for lower states, in our DFT code, 9 runs (80 atoms): 778 to 6,578 s each on 8 vCPUs (AMD EPYC, Intel Xeon).", "DD-RSH-CAM band edges of the host in our DFT code (16 atoms): 43 s on 16 vCPUs (AMD EPYC).", "DD-RSH-CAM relaxation of the host's own cell in our DFT code (16 atoms): 138 s on 8 vCPUs (AMD EPYC).", "DD-RSH-CAM band edges of the host in our DFT code (16 atoms): 245 s on 8 vCPUs (Intel Xeon).", "HSE06 single point of a reference in our DFT code, 2 runs (1 atoms): 34 to 58 s each on 8 vCPUs (AMD EPYC, Intel Xeon).", "r²SCAN single point, with a search for lower states, in our DFT code, 4 runs (80 atoms): 58 to 289 s each on 8 vCPUs (AMD EPYC, Intel Xeon).", "r²SCAN single point of a reference in our DFT code, 2 runs (1 atoms): 5 to 13 s each on 8 vCPUs (AMD EPYC, Intel Xeon).", "G₀W₀ of the host in our DFT code (16 atoms): 69 s on 16 vCPUs (Intel Xeon).", "G₀W₀ of a doped supercell in our DFT code (80 atoms): 125 s on 16 vCPUs (Intel Xeon)."]}